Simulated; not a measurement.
{"formula": "Ni3Si0.75Ge0.25", "space_group": "Pm-3m", "property": "random alloy", "of": {"alloy": "Ni3Si1-xGex", "x": 0.25}, "method": {"name": "r²SCAN on a special quasirandom cell of 64 atoms, at 0 K and without the entropy of mixing", "program": "The DFT code, and icet 4.0 for the arrangement", "known_error": "We have no test on such alloys, and in our tests on eight alloys of two metals, the mixing energy missed the measured or fitted one by 17 meV per atom on average, and by 48 in Cu–Au."}, "notes": ["Neither end member was found to have moments, and the cell was calculated without spin.", "The cell holds only 4 Ge atoms, so it is a rough stand-in for a random alloy.", "The distances are means over each shared site's 12 nearest atoms.", "The formation energy is relative to ferromagnetic fcc Ni, diamond Si and diamond Ge."], "values": {"mixing_energy_meV_per_atom": 1.7, "interaction_parameter_eV_per_shared_site": 0.036, "formation_energy_eV_per_atom": -0.387, "density_g_per_cm3": 8.47, "volume_Å3_per_atom": 10.55, "volume_above_vegards_law_percent": 0.0, "mean_nearest_neighbour_distances_Å": {"Ni–Si": 2.45, "Ni–Ge": 2.48}}, "structure": {"cell": {"a": 3.482}, "sites": [["Ni", "3c", 0, 0.5, 0.5], [{"Si": 0.75, "Ge": 0.25}, "1a", 0, 0, 0]], "relaxed_in": "r²SCAN", "starting_structure": "one between the relaxed Ni3Si and Ni3Ge, both begun in the structure of Ni3Si, which is a calculated one from the Materials Project"}, "ground_state": {"method": "r²SCAN", "program": "dft", "energy_above_hull_meV_per_atom": 2}, "notes_on_the_results": {"notes": ["The mixing energy takes the end members on the cell's own k-points, and would be 1.6 meV per atom with them on their usual meshes. In our tests on small cells of metals, the k-points left errors of up to 4 meV per atom in the mixing energy.", "The structure is the supercell's average, in Ni3Si's symmetry, and the atoms lie up to 0.04 Å from its sites. A learned potential took the relaxation's first steps, and DFT finished it.", "Another structure of this formula, one built by analogy with a form of Ni₁₂Sn₃Ge, in space group P4/mmm, lies 1 meV per atom below the crystal, which counts as a tie, and has nearly the same volume."]}, "run_times": {"this_property": ["r²SCAN single point, 5 runs (4 atoms): from 2 s (256 k-points, spin-polarised) to 8 s (686 k-points, spin-polarised, light settings) on 4 vCPUs, summing to 24 s.", "r²SCAN relaxation, 2 runs (4 atoms, 5 steps): 9 s (5,324 k-points) and 12 s (864 k-points, spin-polarised) on 4 vCPUs.", "r²SCAN single point with band energies (4 atoms, 11×11×11 k-mesh, bands at 190 k-points): 6 s on 4 vCPUs (AMD EPYC 9R45).", "The learned potential PET-OMat, first guess at the structure, which DFT may not use (4 atoms): 10 s on 4 vCPUs (AMD EPYC).", "r²SCAN single point, 12 runs: from 5 s (4 atoms, 686 k-points, light settings) to 18 s (8 atoms, 432 k-points, spin-polarised, light settings) on 4 vCPUs (AMD EPYC), summing to 1.9 min.", "r²SCAN single point (64 atoms, 5×5×5 k-mesh): 2.6 min on 16 vCPUs (AMD EPYC).", "r²SCAN relaxation (4 atoms, 864 k-points, spin-polarised, 5 steps): 13 s on 4 vCPUs (AMD EPYC).", "r²SCAN relaxation, 2 runs: 7 s (4 atoms, 4,394 k-points, spin-polarised, 2 steps) and 3.5 min (64 atoms, 4×4×4 k-mesh, 4 steps) on 16 vCPUs (AMD EPYC).", "r²SCAN single point with band energies (4 atoms, 11×11×11 k-mesh, bands at 176 k-points): 7 s on 4 vCPUs (AMD EPYC).", "The learned potential PET-MAD, relaxations of the shaken end members, with the choice of their supercell (64 atoms): 38 s on 4 vCPUs (AMD EPYC).", "icet and the learned potential PET-MAD, search for a special quasirandom structure, and its relaxation to start DFT from (64 atoms): 26 s on 4 vCPUs (AMD EPYC).", "Together these used 1.9 vCPU-hours.", "Its runs, timed or not, include those on its pure end members."]}}